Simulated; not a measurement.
{"formula": "Y5Sn3", "space_group": "P6_3/mcm", "property": "relaxed structure and ground state", "method": {"name": "r²SCAN", "program": "VASP 6.6.1", "in_general": "The crystal is relaxed with density functional theory in VASP, a plane-wave PAW code, using r²SCAN, a meta-GGA functional, with spin. DFT starts from a learned potential's guess (PET-MAD or PET-OMat) where that lies near the starting structure, and from the starting structure too where the guess goes far. A few collinear magnetic orders are tried wherever a moment survives, and the relaxation keeps the starting symmetry unless such an order lowers it. All this is at 0 K, for perfectly ordered crystals, without zero-point energy, spin–orbit coupling, a Hubbard U or long-range dispersion forces. VASP gives the energies, forces and stresses, and our own optimiser moves the atoms and the cell, with the stress corrected for the finite cutoff.", "caveats": ["Grey tin, the reference for Sn, really lies about 0.02 eV per atom below white tin, the metal (Mehl et al., arXiv:2010.07168), and r²SCAN makes that 0.13. So a metal's formation energy can be about 0.1 eV too high for each Sn atom, as our fit to measured intermetallics also finds, with a wide scatter. That changes its energy above competing phases only as far as elemental Sn is one of those competing phases."]}, "notes": ["Grey tin, the reference for Sn, really lies about 0.02 eV per atom below white tin, the metal (Mehl et al., arXiv:2010.07168), and r²SCAN makes that 0.13. So a metal's formation energy can be about 0.1 eV too high for each Sn atom, as our fit to measured intermetallics also finds, with a wide scatter. That changes its energy above competing phases only as far as elemental Sn is one of those competing phases."], "structure": {"cell": {"a": 8.96, "c": 6.599}, "sites": [["Y", "4d", "1/3", "2/3", 0], ["Y", "6g", 0.2402, 0, 0.25], ["Sn", "6g", 0.6058, 0, 0.25]], "relaxed_in": "r²SCAN", "starting_structure": "a measured one from the Crystallography Open Database", "before_relaxation": {"space_group": "P6_3/mcm", "cell": {"a": 8.902, "c": 6.536}, "sites": [["Y", "4d", "1/3", "2/3", 0], ["Y", "6g", 0.25, 0, 0.25], ["Sn", "6g", 0.61, 0, 0.25]]}}, "values": {"volume_Å3_per_atom": 28.67, "density_g_per_cm3": 5.8, "formation_energy_eV_per_atom": -0.868, "cohesive_energy_eV_per_atom": 4.66, "band_gap_eV": 0.0, "magnetic_order": "ferromagnetic", "net_spin_moment_μB_per_formula_unit": 0.4, "largest_atomic_spin_moment_μB": 0.05}, "measured": ["Measured at an unlisted temperature: a = 8.902 Å and c = 6.536 Å (Acta Chemica Scandinavica 18, 2394, 1964; COD 1527516). The relaxed volume is 2.3% larger. In the measured cell, the relaxed fractional coordinates put every atom within 0.09 Å of its measured place."], "notes_on_the_results": {"notes": ["Relaxed Y₅Sn₃: space group P6_3/mcm, 16 atoms in the primitive cell, 28.67 Å³ per atom, 5.80 g/cm³", "Neighbours: Y1 has 6 Sn at 3.21 Å and 8 Y (2 at 3.30 and 6 at 3.85 Å). Y2 has 5 Sn (2 at 3.08, 1 at 3.28 and 2 at 3.58 Å) and 10 Y (2 at 3.73, 4 at 3.85 and 4 at 3.94 Å). Sn has 9 Y at 3.08 to 3.58 Å. The shortest Sn–Sn distance is 3.81 Å.", "Formation energy: −0.868 eV per atom, from hcp Y (space group P6_3/mmc, ferromagnetic in r²SCAN, unlike the real metal; the moments lower it by about 40 meV per atom) and grey Sn (space group Fd-3m).", "Cohesive energy: 4.66 eV per atom, from free atoms. The elements' own are Y 4.13, Sn 3.22. These all leave out spin–orbit coupling, which usually lowers a free atom's energy more than a bound one's, and so would probably lower the crystal's cohesive energy by up to about 0.14 eV per atom.", "Magnetism: undecided, since no order with opposed spins was tried. The results here are for parallel spins, which make it ferromagnetic, with a net moment of 0.40 μB per formula unit (μ₀M = 0.020 T). The moments within atomic spheres, whose radii are about 0.4 of each atom's shortest bond and so grow with it, are Y1 0.05, Y2 0.03 μB. DFT often gives a metal weak moments that the real one lacks, so these may not be real.", "This is the lowest state found from two collinear starts. On the structure relaxed from parallel spins, rougher runs with fewer k-points give the states these energies in meV per Y: parallel, 0; no moments, +1.4. With the full k-points, and relaxed only where that promised a gain, the best other state lies 0.5 meV per Y higher.", "Band gap (r²SCAN): none, so it is a metal. The density of states at the Fermi level, averaged over about 0.1 eV, is 0.51 per eV per atom. Its spin polarisation is 4%, in favour of the majority spin."]}, "run_times": {"this_calculation": ["VASP, r²SCAN single point, 3 runs (16 atoms, light settings): from 7.1 min (12 k-points, spin-polarised) to 27 min (80 k-points, spin-polarised) on 4 vCPUs, summing to 44 min.", "VASP, r²SCAN single point, 2 runs (16 atoms, 150 k-points): 8.1 min and 15 min (spin-polarised) on 16 vCPUs (AMD EPYC).", "The learned potential PET-OMat, finite-difference Hessian to precondition DFT's relaxation (16 atoms): 10 s on 4 vCPUs (AMD EPYC).", "VASP, r²SCAN relaxation (16 atoms, 80 k-points, spin-polarised, 4 steps): 68 min on 16 vCPUs (Intel Xeon).", "VASP, r²SCAN single point with band energies (16 atoms, 150 k-points, bands at 35 k-points, spin-polarised): 37 min on 16 vCPUs (Intel Xeon).", "Together these used 37 vCPU-hours."]}}